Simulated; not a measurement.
{"formula": "Sc4FePd", "space_group": "C2/c", "property": "a calculation that gave no result", "of": {"calculation": "a calculation of field gradients", "settings": {"element": "Sc", "spin_orbit": false}}, "method": {"name": "a calculation of field gradients, for the crystal as relaxed in r²SCAN", "program": "dft"}, "notes": ["The remaining notes are on the crystal's structure and ground state.", "r²SCAN puts the magnetic metals Cr, Fe and Co too low in energy beside many of their compounds, so one that has been made can seem unstable, most of all where that element is among its competing phases.", "r²SCAN can give a metal moments that are too large, or that the real one lacks, and can choose the wrong order."], "structure": {"cell": {"a": 8.246, "b": 12.089, "c": 5.68, "beta": 120.36}, "sites": [["Sc", "8f", 0.1202, 0.1736, 0.093], ["Sc", "8f", 0.2076, 0.4344, 0.2957], ["Fe", "4e", 0, 0.9997, 0.25], ["Pd", "4e", 0, 0.6373, 0.25]], "relaxed_in": "r²SCAN", "starting_structure": "a calculated one from the Alexandria database"}, "ground_state": {"method": "r²SCAN", "program": "dft", "energy_above_hull_meV_per_atom": 97, "magnetic_order": "antiferromagnetic"}, "notes_on_the_results": {"notes": ["The electrons settled in another state when they were calculated again."]}, "run_times": {"this_calculation": ["r²SCAN single point with electric field gradients, 5 runs (24 atoms, spin-polarised): from 5.4 min (180 k-points) to 14 min (378 k-points) on 16 vCPUs (AMD EPYC), summing to 45 min."]}}